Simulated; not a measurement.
{"formula": "Mn2InO5", "space_group": "Pbam", "property": "refractive index and optical absorption", "method": {"name": "r²SCAN+U by independent particles, moved to HSE06's gap, without excitons, local fields, phonons or spin–orbit coupling", "program": "dft", "known_error": "We have no test on magnets, and in our tests on 54 other crystals with direct gaps over 1.2 eV, it missed the refractive index measured below the gap by 3% on average."}, "notes": ["In a magnet one shift for all transitions is crude, and those within an ion's own shell, which colour many such crystals, are missing.", "Spin–orbit coupling, which is left out, may change the gap and this spectrum.", "The onsets share the error of HSE06's gap. In our tests on 44 magnetic insulators of 3d metals, HSE06 missed the measured gap, mostly an edge of absorption, by 0.7 eV on average, and was usually too wide.", "Coordinates of k are in the reciprocal axes of the conventional cell.", "The remaining notes are on the crystal's structure and ground state.", "In our tests on oxides, the gap in r²SCAN with a U missed measured ones by 0.5 eV on average, and was about as often too wide as too narrow.", "r²SCAN+U can choose the wrong magnetic order, or give one to a crystal that really has none."], "values": {"refractive_index_at_long_wavelengths": 2.29, "electronic_permittivity": 5.22, "refractive_index_at_589_nm": 2.38, "refractive_index_at_589_nm_by_polarisation": {"along a": 2.27, "along b": 2.43, "along c": 2.45}, "birefringence_at_long_wavelengths": 0.161, "birefringence_at_589_nm": 0.182, "abbe_number": 17, "onset_of_direct_absorption_at_1_per_μm_eV": 3.45, "onset_above_band_gap_eV": 0.62, "onset_of_direct_absorption_at_10_per_μm_eV": 3.92, "direct_absorption_at_589_nm_per_μm": 0, "efficiency_of_an_ideal_solar_cell_0.5_μm_thick_by_direct_absorption_percent": 2.2}, "structure": {"cell": {"a": 7.627, "b": 8.02, "c": 5.62}, "sites": [["Mn", "4e", 0, 0, 0.2437], ["Mn", "4g", 0.1044, 0.3434, 0], ["In", "4h", 0.1537, 0.6469, 0.5], ["O", "4f", 0, 0.5, 0.2369], ["O", "4g", 0.1294, 0.9014, 0], ["O", "4h", 0.1432, 0.9174, 0.5], ["O", "8i", 0.1398, 0.1919, 0.2501]], "relaxed_in": "r²SCAN+U (U = 1.7 eV on Mn)", "starting_structure": "a calculated one from the Materials Project"}, "ground_state": {"method": "r²SCAN+U", "program": "dft", "energy_above_hull_meV_per_atom": 6, "magnetic_order": "antiferromagnetic"}, "notes_on_the_results": {"notes": ["Every transition is moved up by 1.39 eV, which makes the least direct gap 2.84 eV, as in HSE06. That is also its band gap, to within 0.02 eV.", "The transition across r²SCAN+U's least direct gap, at the zone-boundary point k = (0, 0, 0.5), is forbidden or nearly so: its Kane energy 2|p|²/m is under 0.01 eV. The first transition at that point whose mean Kane energy is 1 eV or more lies 2.45 eV higher.", "Direct absorption that is under 1 per μm, but can still matter in a thick piece, begins at the least direct gap of 2.84 eV.", "Some polarisation reaches 1 per μm at 3.09 eV, and at 3.67 eV all of them do, a spread of 0.58 eV. By axis, it is first reached at 3.67 eV along a, 3.60 eV along b and 3.09 eV along c. In between, the strongest absorption falls back to 1.0 per μm, at 3.14 eV.", "Up to 10 eV, the mean ε₂, smoothed by 0.1 eV, has a peak of 8.7 at 5.8 eV.", "Sunlight (AM1.5G) offers 2.9 mA/cm² above the band gap of 2.83 eV, of which a film 500 nm thick on a mirror, with no reflection at its front, absorbs 0.9. With only the radiative loss of a perfect absorber with that gap, a film's efficiency would be 2.2%."]}, "run_times": {"this_property": ["HSE06 single point with band energies, 2 runs (32 atoms, 36 k-points, spin-polarised): 76 s (bands at 1 k-point) and 1.7 min (bands at 6 k-points) on 16 vCPUs (AMD EPYC).", "r²SCAN+U single point with independent-particle optics (32 atoms, 120 k-points, 60-point k-mesh for the optics, 268 bands, k·p interpolation between the k-points, spin-polarised): 2.1 min on 16 vCPUs (AMD EPYC).", "r²SCAN+U single point with independent-particle optics (32 atoms, 120 k-points, 1 k-point for the optics, 80 empty bands, spin-polarised): 84 s on 16 vCPUs (AMD EPYC).", "Together these used 1.7 vCPU-hours."]}}